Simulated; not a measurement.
{"formula": "Sr5Ag4In", "space_group": "P4/mmm", "property": "orbital make-up of the electronic states", "method": {"name": "r²SCAN, with Löwdin's projections of the states", "program": "our DFT code", "known_error": "In our tests on 61 crystals, our DFT code and VASP agreed within 0.05 eV on a centre and 1 point on a share nine times in ten, but another choice of orbitals often changes a share by 10 to 60% of itself, and typically moves a centre by 0.1 eV, or by 0.3 for an early metal's d and 0.7 for a metal's p."}, "notes": ["Our DFT code projects the states on free atoms' orbitals, made orthogonal by Löwdin's method, and our own script averages over energy, so counts and shares are approximate.", "A shell's centre is the mean energy of the middle 80% of its filled states, over all its element's atoms, and its marks are the means around their 10% and 90% points. Its count includes its share of the bonds, so a formally empty shell has one too.", "Energies are from the Fermi level, and states are counted down to −12 eV, or −17 for In 5s and In 5p. A shell may have gaps between its marks, so its centre is a mean and needn't be a level. Weight in a distant band can pull a mark far out, and the centre too.", "Densities of states are of both spins, and are converged to about 5%, except beside narrow peaks and in dips. Those at the Fermi level are averaged over about 0.1 eV, so beside a steep edge they take in its tail.", "The rest of the states lies in shells that aren't named, such as most elements' outer s, or in no orbital, as between the atoms. Most metals' empty p shells aren't projected on, so their neighbours' counts and shares take in part of that weight.", "The empty d shell of Sr is projected on for the shares, and not for the counts.", "The d shell of Sr is wide enough to take in part of the neighbours' states, so its weight at the Fermi level can be too high.", "These states are calculated without spin–orbit coupling, which would split In 5p."], "values": {"filled_shells": {"Ag 4d": {"electrons_per_atom": 9.9, "centre_eV": -4.87, "lower_mark_eV": -5.1, "upper_mark_eV": -4.6}, "In 5s": {"electrons_per_atom": 1.7, "centre_eV": -5.1, "lower_mark_eV": -6.3, "upper_mark_eV": -2.6}, "In 5p": {"electrons_per_atom": 2.9, "centre_eV": -1.09, "lower_mark_eV": -3.3, "upper_mark_eV": -0.2}}, "states_at_the_fermi_level_per_eV_per_atom": 0.7, "mean_states_per_eV_per_atom_in_ranges_from_the_fermi_level": {"−1.5 to 0 eV": 0.43, "−0.3 to 0 eV": 0.66, "0 to 0.3 eV": 0.67, "0 to 1.5 eV": 0.61}, "shares_at_the_fermi_level_percent": {"Sr 4d": 61, "In 5p": 10, "Ag 4d": 2, "In 5s": 1, "the rest": 27}, "states_at_the_fermi_level_per_eV_per_atom_of_its_element": {"Sr 4d": 0.85, "Ag 4d": 0.029, "In 5s": 0.036, "In 5p": 0.72}}, "structure": {"cell": {"a": 3.916, "c": 19.826}, "sites": [["Sr", "1a", 0, 0, 0], ["Sr", "2g", 0, 0, 0.1951], ["Sr", "2g", 0, 0, 0.3925], ["Ag", "2h", 0.5, 0.5, 0.0967], ["Ag", "2h", 0.5, 0.5, 0.2935], ["In", "1d", 0.5, 0.5, 0.5]], "relaxed_in": "r²SCAN", "starting_structure": "a calculated one from the Alexandria database"}, "ground_state": {"method": "r²SCAN", "program": "our DFT code", "energy_above_hull_meV_per_atom": 53, "magnetic_order": "none"}, "notes_on_the_results": {"notes": ["Within 1.5 eV of the Fermi level the density of states, per eV and atom and averaged over about 0.1 eV, is highest (0.70) at the Fermi level. Within 1.5 eV of the Fermi level it is lowest (0.26) at −1.05 eV."]}, "run_times": {"this_property": ["Our DFT code, r²SCAN single point with density of states, 2 runs (10 atoms, 243 k-points, 1,156-point k-mesh for the density of states): 24 to 25 s each on 16 vCPUs (AMD EPYC).", "Of these, the runs added for the analysis of the shells (methods run: r²SCAN) used 6.4 vCPU-minutes.", "Of these, the runs added for the analysis of the Fermi level (methods run: r²SCAN) used 6.7 vCPU-minutes.", "A calculation may also rest on runs that weren't added for it."]}}